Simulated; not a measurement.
{"material": "amorphous Ge₆Te₇₇S₁₇", "nominal_atomic_percent": {"Ge": 6.0, "S": 17.0, "Te": 77.0}, "how_its_cells_were_made": "A learned potential (a NEP) cooled 6 melts of about 100 atoms (starting temperature 1200 K) at 0.7 K/ps, under 0.3 GPa, and another, PET-MAD, annealed them. VASP, in r²SCAN+rVV10 without spin, then relaxed each glass's atoms and volume at 0 K. The melts were cooled under a load, which was chosen to bring six trial glasses near their measured densities. So fast a quench leaves more disorder than a real glass has, and the composition may really crystallise or unmix.", "caution": "Some of these results are doubtful; see the notes after them.", "cells": 6, "density": {"method": "The volume that VASP's r²SCAN+rVV10 gave after the learned potential's quench.", "known_error": "It was about 4% under the measured density in 32 chalcogenide glasses and films.", "g_per_cm3": 5.19}, "thermal_conductivity": {"method": "Calculated by the harmonic theory of Allen and Feldman, in r²SCAN+rVV10 without spin, by our plane-wave PAW DFT code. That relaxed each cell's atoms again at its volume, to 0.003 eV/Å, and found its force constants by perturbation theory, at 300 eV and Γ. They were interpolated to 4×4×4 wavevectors. The long-ranged forces of the Born charges are left out in every cell, where the filled and empty levels at that k-point, which may be a defect's, lie within 0.5 eV, and the levels there are smeared by 0.05 eV. A mode's diffusivity sums its couplings to the others by the heat flux, and we gave that sum's delta function a Gaussian's standard deviation of 0.28 to 0.29 meV, which is four spacings of the lower half of the modes. The modes have Bose–Einstein statistics, and the structure is frozen at every temperature. Anharmonicity, the long free paths of sound waves, any electrons' heat and a film's interfaces are left out.", "known_error": "It usually reads low, and it failed its check on changes. For about 35 chalcogenide glasses and films at room temperature, it gave a median of about 0.75 of the measured value, and 0.6 to 1.15 for eight in ten. Most bulk selenides read about 0.7, as did Ge₂Sb₂Te₅, the best-measured film, while one laboratory's films and two Te-rich glasses mostly read high. It followed the changes among bulk Ge–Ga–Se glasses, but among like tellurides it did worse than assuming none. Other temperatures are unchecked, and many such glasses soften or crystallise below 600 K.", "numerical_tests": "In tests on about ten chalcogenide cells, another k-point moved the value at 300 K by up to 4%, and the recommended 500 eV by about 1% at most. Leaving out the Born charges' forces lowered it by 2 to 6%. VASP's force constants, with our own sum, gave 7% more in one cell. Twice the atoms moved GeSe₂'s by −1 ± 3%.", "cautions": ["Some of these results are doubtful; see the notes after them."], "at_300_k_w_per_m_k": 0.139, "its_standard_error_over_the_cells": 0.003, "by_cell_at_300_k_w_per_m_k": {"1": 0.149, "2": 0.137, "3": 0.129, "4": 0.139, "5": 0.135, "6": 0.142}, "thermal_diffusivity_at_300_k_mm2_per_s": 0.12, "by_temperature_w_per_m_k": {"100 K": 0.131, "150 K": 0.135, "200 K": 0.137, "250 K": 0.138, "300 K": 0.139, "400 K": 0.139, "500 K": 0.139, "600 K": 0.139}, "notes_on_the_results": {"cautions": ["In every cell, some interpolated modes away from Γ are imaginary, and are left out."]}}, "minimum_thermal_conductivity": {"method": "Cahill and Pohl's formula, for comparison, with the speeds of sound from Voigt's averages of VASP's r²SCAN+rVV10 elastic constants. For those a learned potential proposed how the ions follow a strain.", "known_error": "It reads high. For about 35 chalcogenides, the value at 300 K was a median 1.3 times the measured one, and 1.1 to 2.1 for eight in ten. Such cells' Young's moduli average about 14% under the measured ones, so the speeds are probably a little low.", "longitudinal_and_transverse_speeds_km_per_s": [2.19, 1.16], "at_300_k_w_per_m_k": 0.23, "at_high_temperature_w_per_m_k": 0.24}, "thermodynamics": {"method": "Our harmonic sums over the same r²SCAN+rVV10 modes of our DFT code, at constant volume.", "known_error": "They weren't checked against measurements. They leave out anharmonicity, expansion, the glass transition and the configurational entropy.", "heat_capacity_j_per_g_k": {"100 K": 0.18, "150 K": 0.202, "200 K": 0.212, "250 K": 0.218, "300 K": 0.222, "400 K": 0.225, "500 K": 0.227, "600 K": 0.228}, "vibrational_entropy_at_300_k_j_per_k_and_mole_of_atoms": 47.6, "zero_point_energy_mev_per_atom": 21.5}, "vibrations": {"method": "Our sums over the same harmonic r²SCAN+rVV10 modes and Allen–Feldman diffusivities of our DFT code, with the cells pooled. A participation ratio is 1 where all atoms share a mode's energy equally.", "known_error": "They weren't checked against measurements. In four cells of various glasses, VASP's wavenumbers agreed within about 5 cm⁻¹ (root mean square). So small a cell describes the lowest band poorly, and overstates a localised mode's participation ratio.", "columns": ["per cent of the modes", "their mean diffusivity in mm²/s", "per cent of the conductivity at 300 K", "their mean participation ratio at Γ"], "by_wavenumber_per_cm": {"0 to 50": [24.5, 0.274, 57.8, 0.44], "50 to 100": [31.4, 0.119, 32.0, 0.37], "100 to 150": [18.4, 0.045, 7.0, 0.19], "150 to 200": [14.1, 0.024, 2.8, 0.14], "200 to 250": [1.9, 0.002, 0.0, 0.04], "250 to 300": [1.6, 0.001, 0.0, 0.02], "300 to 350": [3.4, 0.006, 0.1, 0.05], "350 to 400": [3.2, 0.011, 0.2, 0.06], "400 to 450": [1.5, 0.002, 0.0, 0.06], "450 to 500": [0.1, 0.0, 0.0, 0.02]}}, "notes_on_the_results": {"caution": ["Some or all of this glass's cells have partly unmixed, into domains about as wide as a cell. So the values can depend on the cell's size, and needn't be a uniform glass's. "]}, "run_times": ["r²SCAN+rVV10 relaxation, perturbation theory and Allen–Feldman sums in our DFT code, 6 runs (100 atoms): 2,642 to 5,647 s each on 16 vCPUs (AMD EPYC, Intel Xeon)."]}